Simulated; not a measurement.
{"formula": "FeTa4Se8", "space_group": "P6_3/mmc", "property": "band gap", "method": {"name": "HSE06, without phonons or spin–orbit coupling", "program": "dft", "known_error": "In our tests HSE06 left no gap in two magnets that are measured to have one of about 1 eV or more."}, "notes": ["The calculation keeps the crystal's symmetry, so it could miss a gap that needs orbitals or charges to order, or atoms to pair.", "The remaining notes are on the crystal's structure and ground state.", "Without a U, r²SCAN can turn an insulating sulfide or selenide with moments into a metal, as r²SCAN did GaV₄S₈ in our tests, though most such metals had no gap in HSE06 either.", "r²SCAN can give a metal moments that are too large, or that the real one lacks, and can choose the wrong order."], "caution": "The crystal's structure or ground state is in some doubt; see the notes after the results.", "structure": {"cell": {"a": 6.943, "c": 12.919}, "sites": [["Fe", "2a", 0, 0, 0], ["Ta", "2b", 0, 0, 0.25], ["Ta", "6h", 0.4906, 0.9812, 0.25], ["Se", "4f", "1/3", "2/3", 0.116], ["Se", "12k", 0.1685, 0.337, 0.6233]], "relaxed_in": "r²SCAN", "starting_structure": "a guess, made by putting other elements into another crystal's structure, and relaxing or resizing it with learned potentials"}, "values": {"band_gap_eV": 0.0}, "ground_state": {"method": "r²SCAN", "program": "dft", "energy_above_hull_meV_per_atom": 0, "band_gap_eV": 0.0, "band_gap_with_spin_orbit_eV": 0.0, "magnetic_order": "ferromagnetic", "kind_of_order_is_decided_in_this_method": false}, "notes_on_the_results": {"notes": ["It isn't counted as a half-metal in HSE06: the majority spin has a gap of 0.05 eV, but the Fermi level lies at or beyond its lower edge.", "The remaining notes are on the crystal's structure and ground state.", "The magnetic order is undecided, since the lowest states are too close to rank with confidence.", "A distortion to a lower symmetry shifts atoms by up to 0.02 Å, which is averaged out in the structure that is given."]}, "run_times": {"this_property": ["HSE06 single point with band energies, 2 runs (26 atoms, 32 k-points, bands at 7 k-points, spin-polarised): 2.1 to 3.4 min each on 32 vCPUs (AMD EPYC).", "PBEsol+U single point, 2 runs (26 atoms, 12 k-points, spin-polarised): 13 to 20 s each on 4 vCPUs (AMD EPYC).", "PBEsol+U search for the lowest filling of the orbitals (26 atoms, 12 k-points, spin-polarised, light settings): 7.1 min on 16 vCPUs (AMD EPYC).", "Together these used 4.9 vCPU-hours."]}}